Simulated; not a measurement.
{"step": "Al(CH3CH(CH2)CH3)3Cl* + Ti(N(CH3)2)2Cl* → Ti(CH3CH(CH2)CH3)(N(CH3)2)2Cl* + Al(CH3CH(CH2)CH3)2Cl*", "abbreviations": {"CH3CH(CH2)CH3": "isobutyl, C4H9"}, "face": "γ-TiAl(110)", "about": "Part of a network of reactions for the thermal atomic layer deposition of TiAl on itself. The slab was cut from the crystal at rev-vdW-DF2's lattice (a = 2.808, c = 4.064 Å), and is 8.4 Å thick, with its lowest 57% of atoms held and Al outermost. Its indices are those of the usual four-atom cell, whose a is √2 times that one. In rev-vdW-DF2 it had the lowest surface energy, by only 1 to 3%, of 8 endings of 5 low-index faces that aren't polar, each in its smallest cell, at chemical potentials midway between those of the film's equilibria with its two neighbouring solids. In rev-vdW-DF2's tests of this slab with Cl, CO and an adatom, a finer k-mesh than the energies' moved an energy of adsorption by up to 0.02 eV (1.3%), a wider cell (where the site was the same) by 0.02 eV (1.4%), and more held layers by 0.09 eV (6.0%), where the percentages are of those energies' mean size. The film is taken to be this form of the crystal, though it may grow in another, or be amorphous. The clean slab has no moment in rev-vdW-DF2, but r²SCAN+rVV10 has a magnetic state that is 5 meV an atom lower, which isn't used.", "method": "Plane-wave PAW DFT in our DFT code. rev-vdW-DF2 made the structures and vibrations, from starts that learned potentials proposed, and r²SCAN+rVV10, optB88-vdW and RPBE are single points on those structures. optB88-vdW is close kin to rev-vdW-DF2, so their agreement shows little, and RPBE has no dispersion, so it binds large fragments too weakly. A star marks what is adsorbed. Each fragment is alone in its cell on a clean face, where a film that grows is crowded and rough. Energies are electronic, with no zero-point energy unless they say so. The slab is Al64Ti48, with its lowest 64 atoms held, in a cell of 1.83 nm² by 30 Å, with a dipole correction. Its k-mesh is 2×2 shifted for structures and 2×2 shifted for energies, which are extrapolated from a Gaussian smearing of 0.2 eV. Each energy had a search for lower electronic states. rev-vdW-DF2's also tested for a magnet, and the other methods have spin only where it found one. Wavenumbers are with the slab held still, so by the reduced mass the stretch of a bond to one of its atoms is too low, by up to about half where that atom is much the lighter. Reactants and products are each at their lowest found, and apart, from runs that aren't among those timed here. Atoms count as bonded within 1.22 times the sum of their covalent radii plus 0.1 Å, and hollows of different stacking aren't told apart.", "search": "The learned potential PET-MAD began 18 scans and 40 guesses with the bonds half made, and refined the lowest, which it also tried at 24 other places. Another learned potential climbed from 32 copies of the lowest tops. DFT tried 3 of the lowest paths, and a lower one may exist. Moves between sites and conformers are taken to be faster than the step. One calculator jumped between all these structures, which is the likely cause of any warning on its trajectory's energy.", "known_errors": ["Against 15 barriers of small molecules on Ru, Rh, Ir and NiAl, derived from measurements (three are those of functionals that match molecular beams, one of them RPBE), the mean absolute error was 0.41 eV (46% of the mean size) in rev-vdW-DF2, 0.50 (55%) in r²SCAN+rVV10, 0.35 (39%) in optB88-vdW and 0.16 (18%) in RPBE. On average rev-vdW-DF2 put the 7 from the gas 0.56 eV (77%) too low, the 5 splittings on the surface 0.29 eV (31%) too low and the 3 recombinations 0.28 eV (22%) too high. In rev-vdW-DF2, 29 differences between them of over 0.2 eV (0.87 on average) were 58% off, and 86% had the right sign. So rev-vdW-DF2 missed our pass mark (0.2 eV and 25%, with differences under 50% off and 85% right in sign). RPBE met it. Trends between faces are barely tested. No measured case had a halogen, a precursor or a large ligand, or was on Mo or a silicide.", "In all 26 whole reactions that were checked against tabulated enthalpies (of metal halides, carbonyls and RuO₄), all four methods put the way from the gaseous precursor to the film too far uphill, by a mean 1.6 to 1.9 eV a molecule (47% to 57% of the mean size). Their spread doesn't show this error, and how it's shared among the steps is unknown.", "A random 162 steps were searched again on PET-MAD alone, about three times as hard and from another seed. In rev-vdW-DF2 its top was over 0.1 eV lower (about 14% of a typical barrier) in 24, and that much higher in 11. Only 10 of the lower ones were converged saddles that lead to the products, and those were at most 0.5 eV lower.", "As a test of the program alone, VASP made r²SCAN+rVV10 single points on the same structures for 1099 steps of smaller fragments without spin. Its barriers differed from our DFT code's by a mean 0.004 eV (0.6% of their mean size), and by at most 0.03."], "outcome": "The top is a saddle that was converged on DFT's forces, with a negative curvature along its mode. DFT relaxations from its two sides gave the structures before and after it. Those could stop at 0.05 eV/Å, so either may be a shelf and no true minimum.", "reaction_energy_eV": {"rev-vdW-DF2": -0.04, "r²SCAN+rVV10": -0.16, "optB88-vdW": 0.16, "RPBE": 0.53, "range": "0.69 eV, 310% of their mean size (0.32 eV without RPBE)", "signs": "differ"}, "in_rev-vdW-DF2": {"apart": {"Al(CH3CH(CH2)CH3)3Cl*": "Cl to 1 Al", "Ti(N(CH3)2)2Cl*": "Ti to 4 Al and 1 Ti; N to 1 Al (×2)", "Al(CH3CH(CH2)CH3)2Cl*": "Al to 3 Al and 1 Ti; C to 1 Al; Cl to 1 Al", "Ti(CH3CH(CH2)CH3)(N(CH3)2)2Cl*": "Ti to 4 Al and 1 Ti; C to 1 Al; N to 1 Al (×2); Cl to 1 Al"}, "along_the_path": {"before": {"eV_against_the_top_on_the_structures_mesh": -1.75, "parting_Al1–C2_Å": 2.04, "forming_C2–Ti42_Å": 7.33, "bonded": "Cl to 1 Al (×2); Ti to 4 Al and 1 Ti; N to 1 Al (×2)"}, "top": {"eV_against_the_top_on_the_structures_mesh": 0.0, "parting_Al1–C2_Å": 2.38, "forming_C2–Ti42_Å": 2.46, "bonded": "Cl to 1 Al; Ti to 3 Al; N to 1 Al (×2)"}, "after": {"eV_against_the_top_on_the_structures_mesh": -0.39, "parting_Al1–C2_Å": 4.4, "forming_C2–Ti42_Å": 2.3, "bonded": "C to 1 Al; Ti to 3 Al and 1 Ti; N to 1 Al (×2)"}}, "at_the_top": {"bonds_to_the_slab_Å": {"Cl41–Al(s)": [2.56], "Ti42–Al(s)": [2.82, 3.08, 3.18], "N47–Al(s)": [1.98], "N56–Al(s)": [1.98]}, "own_bonds_Å": {"Al1–C2": 2.38, "C2–C5": 1.54, "C5–C7": 1.54, "C5–C11": 1.53, "Al1–C15": 1.99, "C15–C18": 1.54, "C18–C20": 1.53, "C18–C24": 1.53, "Al1–C28": 1.99, "C28–C31": 1.54, "C31–C33": 1.53, "C31–C37": 1.53, "Al1–Cl41": 2.29, "C2–Ti42": 2.46, "Ti42–N47": 2.21, "C43–N47": 1.48, "N47–C48": 1.48, "Ti42–N56": 2.16, "C52–N56": 1.47, "N56–C57": 1.48, "Ti42–Cl61": 2.35}, "bader_charge_e": -1.32, "bader_charges_e": {"Al1": 2.22, "C2": -0.64, "C5": 0.07, "C7": -0.0, "C11": 0.01, "C15": -0.67, "C18": 0.09, "C20": 0.02, "C24": 0.02, "C28": -0.66, "C31": 0.08, "C33": 0.01, "C37": 0.02, "Cl41": -0.88, "Ti42": 1.56, "C43": 0.28, "N47": -1.35, "C48": 0.28, "C52": 0.28, "N56": -1.35, "C57": 0.27, "Cl61": -0.61}, "work_function_eV": {"clean": 4.27, "with_it": 4.15}, "moment_of_the_cell_μB": 0.52, "largest_move_of_a_slab_atom_Å": 0.3}}, "notes": ["Whatever has over nine atoms other than H is in a wider cell than the rest. Each energy is taken against its own cell's clean slab."], "doubts": ["Some of these results are doubtful; see the notes after them."], "notes_on_the_results": {"doubts": ["The top has a moment, but r²SCAN+rVV10 would make the whole slab a magnet. So that method ran without spin, and its energy includes rev-vdW-DF2's change with spin, of -0.01 eV.", "The top has a moment in RPBE that differs from rev-vdW-DF2's by over 2 μB, so that energy may include the slab's own magnetism.", "The minimum just before the top, with the reactants side by side, lies 0.14 eV below them apart, so the barrier from there is that much higher."]}, "run_times": ["a search for a fragment's poses with the learned potential PET-MAD (153 atoms): 1,429 s on 16 vCPUs (AMD EPYC).", "a search for a step's saddles with the learned potential PET-MAD (173 atoms): 6,153 s on 16 vCPUs (Intel Xeon).", "rev-vdW-DF2 search for a saddle and its ends in our DFT code, with the learned potential PET-MAD choosing the steps (173 atoms): 14,172 s on 16 vCPUs (Intel Xeon).", "rev-vdW-DF2 relaxation of a slab in our DFT code (112 atoms): 58 s on 16 vCPUs (AMD EPYC).", "rev-vdW-DF2 single point on a slab in our DFT code, with a search for lower electronic states, 4 runs (112 to 173 atoms): 33 to 1,086 s each on 16 vCPUs (AMD EPYC).", "r²SCAN+rVV10 single point on a slab in our DFT code, with a search for lower electronic states, 2 runs (112 to 173 atoms): 129 to 197 s each on 16 vCPUs (AMD EPYC).", "optB88-vdW single point on a slab in our DFT code, with a search for lower electronic states, 2 runs (112 to 173 atoms): 51 to 1,216 s each on 16 vCPUs (AMD EPYC, Intel Xeon).", "RPBE single point on a slab in our DFT code, with a search for lower electronic states, 2 runs (112 to 173 atoms): 94 to 1,760 s each on 16 vCPUs (Intel Xeon).", "searches for saddles and their ends with a learned potential, and not DFT (173 atoms): 39 s on one shared H100.", "rev-vdW-DF2 force constants of an adsorbate by finite differences in our DFT code, 11 runs (173 atoms): 911 to 5,079 s each on 16 vCPUs (AMD EPYC, Intel Xeon)."]}